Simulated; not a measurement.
{"formula": "Ca2Cu2Sn", "space_group": "C2/c", "property": "Mössbauer parameters", "of": {"nucleus": "119Sn"}, "method": {"name": "r²SCAN", "program": "dft", "known_error": "In our tests its isomer shifts missed 27 measured ones by 0.12 mm/s on average, and its splittings were typically a quarter off, and too large for tin(II)."}, "notes": ["The parameters are for atoms at rest. Velocities are for the γ ray of 23.87 keV. The splitting has the sign of eQVzz, for the excited level's tabulated quadrupole moment Q of −132 mb (Stone, IAEA, INDC(NDS)-0833, 2021).", "The isomer shift is against CaSnO₃ or SnO₂, from the density at the nucleus by a straight line that is fitted to the measured shifts of 27 sites. How well it ranks similar crystals hasn't been tested.", "Spin–orbit coupling is left out, which can move the gradients at and beside Sn. In our tests it moved some heavy elements' by next to nothing, and Bi's in Bi₂Se₃ by over half."], "values": {"sites": {"Sn": {"isomer_shift_mm_per_s": 1.68, "quadrupole_splitting_mm_per_s": 0.09, "Vzz_1e21_V_per_m2": -1.08, "asymmetry": 0.28, "Vzz_axis": "at 79° to its shortest bond (to Cu)"}}}, "structure": {"cell": {"a": 9.815, "b": 5.626, "c": 8.166, "beta": 104.07}, "sites": [["Ca", "8f", 0.1502, 0.1439, 0.1501], ["Cu", "8f", 0.1412, 0.3576, 0.4982], ["Sn", "4e", 0, 0.6527, 0.25]], "relaxed_in": "r²SCAN", "starting_structure": "a calculated one from the Alexandria database"}, "ground_state": {"method": "r²SCAN", "program": "dft", "energy_above_hull_meV_per_atom": 69, "magnetic_order": "none"}, "notes_on_the_results": {"notes": ["By Löwdin's projections, Sn's valence shell holds 1.45 s and 3.64 p electrons, of which the p orbital along the axis of Vzz holds 1.20 electrons, and the two across it 1.22 each on average. These counts move charge from anions to cations, so they compare only between sites with like neighbours, and to about 0.03 electron. In our tests an imbalance of under 0.2 electron followed the gradient poorly. In a few test crystals an s electron was worth about +3.6 mm/s of shift, and a p electron −0.4."]}, "run_times": {"this_property": ["r²SCAN single point with electric field gradients, 2 runs (10 atoms): 23 s (1,008 k-points) and 45 s (1,920 k-points) on 16 vCPUs (AMD EPYC).", "r²SCAN single point (10 atoms, 405 k-points): 18 s on 16 vCPUs (AMD EPYC).", "Together these used 23 vCPU-minutes."]}}